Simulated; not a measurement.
{"formula": "Sn2(PO4)Cl", "space_group": "Ama2", "property": "Mössbauer parameters", "of": {"nucleus": "119Sn"}, "method": {"name": "r²SCAN", "program": "dft", "known_error": "In our tests its isomer shifts missed 27 measured ones by 0.12 mm/s on average, and its splittings were typically a quarter off, and too large for tin(II)."}, "notes": ["The parameters are for atoms at rest. Velocities are for the γ ray of 23.87 keV. The splitting has the sign of eQVzz, for the excited level's tabulated quadrupole moment Q of −132 mb (Stone, IAEA, INDC(NDS)-0833, 2021).", "The isomer shift is against CaSnO₃ or SnO₂, from the density at the nucleus by a straight line that is fitted to the measured shifts of 27 sites. How well it ranks similar crystals hasn't been tested.", "Spin–orbit coupling is left out, which can move the gradients at and beside Sn. In our tests it moved some heavy elements' by next to nothing, and Bi's in Bi₂Se₃ by over half.", "The remaining notes are on the crystal's structure and ground state.", "The gap in r²SCAN is typically 20 to 30% too narrow, by our tests."], "values": {"sites": {"Sn": {"isomer_shift_mm_per_s": 3.77, "quadrupole_splitting_mm_per_s": 1.49, "Vzz_1e21_V_per_m2": -17.9, "asymmetry": 0.18, "Vzz_axis": "at 37° to its shortest bond (to O)"}}}, "structure": {"cell": {"a": 13.34, "b": 8.904, "c": 4.81}, "sites": [["Sn", "8c", 0.111, 0.1964, 0], ["P", "4b", 0.25, 0.3658, 0.4838], ["O", "4b", 0.25, 0.0404, 0.977], ["O", "4b", 0.25, 0.3133, 0.1748], ["O", "8c", 0.1546, 0.3076, 0.6228], ["Cl", "4a", 0, 0, 0.5882]], "relaxed_in": "r²SCAN", "starting_structure": "a calculated one from the Materials Project"}, "ground_state": {"method": "r²SCAN", "program": "dft", "energy_above_hull_meV_per_atom": 0, "magnetic_order": "none"}, "notes_on_the_results": {"notes": ["By Löwdin's projections, Sn's valence shell holds 1.82 s and 1.23 p electrons, of which the p orbital along the axis of Vzz holds 0.52 electrons, and the two across it 0.36 each on average. These counts move charge from anions to cations, so they compare only between sites with like neighbours, and to about 0.03 electron. In our tests an imbalance of under 0.2 electron followed the gradient poorly. In a few test crystals an s electron was worth about +3.6 mm/s of shift, and a p electron −0.4."]}, "run_times": {"this_property": ["r²SCAN single point with electric field gradients (16 atoms, 192 k-points): 25 s on 4 vCPUs (AMD EPYC).", "r²SCAN single point (16 atoms, 192 k-points): 32 s on 4 vCPUs (AMD EPYC).", "Together these used 3.8 vCPU-minutes."]}}